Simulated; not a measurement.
{"formula": "YCu2In", "space_group": "Pmma", "property": "optical response and colour of a metal", "method": {"name": "r²SCAN", "program": "dft", "known_error": "In our tests on 21 metals, its reflectance near 633 nm missed the measured one by 4 percentage points in the median, but by 19 to 28 in copper, TiN and AuAl₂, and in an earlier test by 38 in VN."}, "notes": ["The spectrum is that of independent particles, without local fields or spin–orbit coupling. The free electrons' damping isn't calculated, but taken as 0.1 eV. The transitions between bands are smeared by 0.1 eV, and their lifetimes, which would smooth peaks and dips, are left out.", "A reflectance is a flat surface's at normal incidence, and the colour is that of its mirror reflection in daylight. They and ε are means over polarisations. The film is free-standing and has that mean ε, and the sunlight is AM1.5G. The sphere is far smaller than the wavelength, and a value for a range is a mean over photon energy.", "r²SCAN puts the filled d bands of Cu too high, so any transitions from them begin too low, in a true metal by some tenths of an eV.", "The lowest plasmon is taken as the first energy at which ε₁ rises through zero with an ε₂ under 2, or under 5 if that zero is sharp. The strongest peak of energy loss can lie far higher. Over 8 eV ε₁ often grazes zero, so the plasmon can be many eV wide, and another zero could have counted. Its energy hasn't been tested against measurement."], "values": {"unscreened_plasma_energy_of_free_electrons_eV": 3.97, "least_unscreened_plasma_energy_over_polarisations_eV": 3.32, "polarisation_of_plasmon_and_onset": "along b", "lowest_plasmon_eV": 12.65, "interband_onset_eV": null, "reflectance_percent": {"450 nm": 53, "550 nm": 52, "633 nm": 57, "650 nm": 58}, "permittivity_at_633_nm": {"ε1": -3.4, "ε2": 18}, "interband_ε2": {"0.5 eV": 80, "0.75 eV": 61, "1 eV": 29, "1.25 eV": 22, "1.5 eV": 20, "2 eV": 17, "3 eV": 11, "5 eV": 7.1}, "plasmonic_quality_−ε1/ε2_at_633_nm": 0.19, "colour_CIELAB": {"L*": 78, "a*": 3, "b*": 1, "C*": 3}, "sunlight_absorbed_by_an_opaque_piece_percent": 40, "daylight_through_a_10_nm_film_percent": 27, "width_of_hyperbolic_range_eV": 0.0, "absorption_of_a_small_sphere_in_water_um2_per_um3": {"400 to 700 nm": 18, "700 to 1350 nm": 6.1}, "mean_interband_ε2_from_800_to_2500_nm": 40}, "structure": {"cell": {"a": 4.998, "b": 4.199, "c": 7.092}, "sites": [["Y", "2e", 0.25, 0, 0.2945], ["Cu", "2b", 0, 0.5, 0], ["Cu", "2e", 0.25, 0, 0.9024], ["In", "2f", 0.25, 0.5, 0.6525]], "relaxed_in": "r²SCAN", "starting_structure": "a calculated one from the Alexandria database"}, "ground_state": {"method": "r²SCAN", "program": "dft", "energy_above_hull_meV_per_atom": 36, "magnetic_order": "none"}, "notes_on_the_results": {"notes": ["The free electrons' plasma energy is 3.97 eV (4.1 along a, 4.4 along b and 3.3 along c). The plasmon is given for light polarised along b, where the crystal conducts best. That polarisation's ε₁ first rises through zero at 2.54 eV, but with an ε₂ of 9.6 that is too damped to count as a plasmon. The lowest zero that is sharp, or has little loss, is the plasmon at 12.65 eV.", "For light polarised along b, the ε₂ of the transitions between bands is already over 1 at 0.3 eV, the lowest energy that is looked at, so no onset is given. A clear window, in which it stays under 1 just above the plasmon, is looked for only where the plasmon lies under 5 eV.", "At 633 nm, by axis, ε is 2.6 + 20i along a, −7.3 + 13i along b and −5.6 + 20i along c. Depending on the polarisation, it reflects 52% along a, 61% along b and 60% along c, a contrast of 9 points.", "The absorption of a small sphere of it in water has no strong, clear peak between 0.5 and 5 eV, but rises to 76 μm² per μm³ by 5 eV. The sphere's plasmon needs ε₁ near −3.5 and a small ε₂.", "From 1.48 eV to 2.38 eV, ε₁ is negative for one polarisation and positive for another, and that is the widest of several such stretches. But to count as hyperbolic it has to be larger in size than ε₂ in both, and no such range is 0.05 eV wide. Within that stretch it comes nearest at 1.92 eV, where ε is 2.7 + 20i along a, −7.7 + 14i along b and −5.8 + 20i along c."]}, "run_times": {"this_property": ["r²SCAN single point with independent-particle optics (8 atoms, 420 k-points, 210-point k-mesh for the optics, 118 bands, k·p interpolation between the k-points): 3.3 min on 4 vCPUs (Intel Xeon)."]}}